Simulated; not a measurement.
{"formula": "HfPtSn", "space_group": "F-43m", "property": "relaxed structure and ground state", "method": {"name": "rVV10", "program": "VASP 6.6.1", "in_general": "The crystal is relaxed with density functional theory in VASP, a plane-wave PAW code, using rVV10, a nonlocal van der Waals functional, with spin. DFT starts from a learned potential's guess (PET-MAD or PET-OMat) where that lies near the starting structure, and from the starting structure too where the guess goes far. A few collinear magnetic orders are tried wherever a moment survives, and the relaxation keeps the starting symmetry unless such an order lowers it. All this is at 0 K, for perfectly ordered crystals, without zero-point energy, spin–orbit coupling or a Hubbard U. VASP gives the energies, forces and stresses, and our own optimiser moves the atoms and the cell, with the stress corrected for the finite cutoff."}, "structure": {"cell": {"a": 6.433}, "sites": [["Hf", "4a", 0, 0, 0], ["Pt", "4c", 0.25, 0.25, 0.25], ["Sn", "4b", 0.5, 0.5, 0.5]], "relaxed_in": "rVV10", "starting_structure": "a calculated one from the Open Quantum Materials Database", "before_relaxation": {"space_group": "F-43m", "cell": {"a": 6.37}, "sites": [["Hf", "4a", 0, 0, 0], ["Pt", "4c", 0.25, 0.25, 0.25], ["Sn", "4b", 0.5, 0.5, 0.5]]}}, "values": {"volume_Å3_per_atom": 22.19, "density_g_per_cm3": 12.28, "formation_energy_eV_per_atom": -0.882, "band_gap_eV": 0.86, "least_direct_gap_eV": 1.8, "magnetic_order": "none"}, "notes_on_the_results": {"notes": ["Relaxed HfPtSn: space group F-43m, 3 atoms in the primitive cell, 22.19 Å³ per atom, 12.28 g/cm³", "Neighbours: Hf has 4 Pt at 2.79 Å and 6 Sn at 3.22 Å. Pt has 4 Sn at 2.79 Å and 4 Hf at 2.79 Å. Sn has 4 Pt at 2.79 Å and 6 Hf at 3.22 Å.", "Formation energy: −0.882 eV per atom, from hcp Hf (space group P6_3/mmc), fcc Pt (space group Fm-3m) and grey Sn (space group Fd-3m).", "Magnetism: no moments survive from a start with parallel spins.", "Band gap (rVV10): 0.86 eV, indirect, from Γ to X. The least direct gap is 1.80 eV, at X."]}, "run_times": {"this_calculation": ["The learned potential PET-MAD, first guess at the structure, which DFT may not use (3 atoms): 14 s on 4 vCPUs (AMD EPYC).", "VASP, rVV10 single point, 3 runs (3 atoms): from 18 s (4×4×4 k-mesh, spin-polarised, light settings) to 27 s (8×8×8 k-mesh) on 16 vCPUs, summing to 71 s.", "The learned potential PET-OMat, finite-difference Hessian to precondition DFT's relaxation (3 atoms): 10 s on 4 vCPUs (AMD EPYC).", "VASP, rVV10 relaxation (3 atoms, 5×5×5 k-mesh, 3 steps): 40 s on 16 vCPUs (AMD EPYC).", "VASP, rVV10 single point with band energies (3 atoms, 7×7×7 k-mesh, bands at 107 k-points): 42 s on 16 vCPUs (Intel Xeon).", "Together these used 42 vCPU-minutes."]}}